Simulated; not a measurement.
{"formula": "Sc7Sb2Te2", "space_group": "Imm2", "property": "relaxed structure and formation energy", "method": {"name": "r²SCAN", "program": "dft", "known_error": "On compounds other than oxides and halides in our tests, it missed measured formation enthalpies by 0.06 eV per atom and volumes by 1.6% on average. Its competing phases and elements may have used any of our builds. Put on one zero, their energies agreed within 0.13 meV per atom in nine of ten, but about one magnetic run in fifty ended in another state."}, "notes": ["A learned potential took the relaxation's first steps, and DFT finished it. No distortion of lower symmetry was looked for, except any that an order of spins or orbitals brings, so the crystal may be unstable against one.", "The values with spin–orbit coupling rest on a further run, with no atom moved and the spins started along c. All the others leave it out.", "The hull is built from a list of measured and predicted phases of these elements, in the same method. Most of those were relaxed by a learned potential and then loosely by DFT, which in a few left the potential's cell as it was.", "In our tests the cohesive energies of 22 transition metals missed by 0.4 eV per atom on average, and a compound carries its elements' errors in proportion.", "The states at the Fermi level are averaged over about 0.1 eV.", "A label such as Sc1 counts that element's sites, in the structure's order.", "The formation energy is relative to hcp Sc (ferromagnetic in r²SCAN, unlike the real metal; the moments lower that metal by about 40 meV per Sc atom), rhombohedral Sb and trigonal Te.", "Our list of phases has no other structure of this formula, so none was compared.", "r²SCAN can give a metal moments that are too large, or that the real one lacks, and can choose the wrong order."], "structure": {"cell": {"a": 4.067, "b": 14.451, "c": 8.946}, "sites": [["Sc", "2a", 0, 0, 0], ["Sc", "4d", 0, 0.1219, 0.403], ["Sc", "4d", 0, 0.3228, 0.6186], ["Sc", "4d", 0, 0.349, 0.2202], ["Sb", "4d", 0, 0.2352, 0.9184], ["Te", "2a", 0, 0, 0.6639], ["Te", "2b", 0, 0.5, 0.7577]], "relaxed_in": "r²SCAN", "before_relaxation": {"source": "a calculated one from the Alexandria database", "space_group": "Imm2", "cell": {"a": 4.061, "b": 14.447, "c": 8.975}, "sites": [["Sc", "2a", 0, 0, 0], ["Sc", "4d", 0, 0.1226, 0.4043], ["Sc", "4d", 0, 0.3214, 0.6249], ["Sc", "4d", 0, 0.3502, 0.2222], ["Sb", "4d", 0, 0.2325, 0.922], ["Te", "2a", 0, 0, 0.6651], ["Te", "2b", 0, 0.5, 0.7581]]}}, "values": {"formation_energy_eV_per_atom": -0.92, "energy_above_hull_meV_per_atom": 69, "cohesive_energy_eV_per_atom": 4.36, "band_gap_eV": 0.0, "states_at_fermi_level_per_eV_per_atom": 0.69, "unenhanced_sommerfeld_coefficient_mJ_per_K2_per_mol_of_atoms": 1.62, "density_g_per_cm3": 5.14, "volume_Å3_per_atom": 23.9, "magnetic_order": "antiferromagnetic", "kind_of_order_is_decided_in_this_method": true, "net_moment_μB_per_formula_unit": 0.0, "formation_energy_with_spin_orbit_eV_per_atom": -0.915, "band_gap_with_spin_orbit_eV": 0.0, "states_at_fermi_level_with_spin_orbit_per_eV_per_atom": 0.69, "dimensions_of_bonding": 3, "is_polar": true, "nearest_neighbours_Å": {"Sc–Sb": 2.84, "Sc–Te": 2.85}, "neighbours": {"Sc1": "3 Te (1 at 3.01 and 2 at 3.07 Å), 4 Sc at 3.44 Å and 2 Sb at 3.48 Å", "Sc2": "2 Sb at 2.90 Å, 3 Te (1 at 2.92 and 2 at 2.99 Å) and 7 Sc at 3.35 to 3.67 Å", "Sc3": "3 Sb (2 at 2.84 and 1 at 2.97 Å), 1 Te at 2.85 Å and 8 Sc at 3.34 to 3.58 Å", "Sc4": "3 Sb (2 at 2.96 and 1 at 3.16 Å), 2 Te at 3.02 Å and 6 Sc at 3.34 to 3.67 Å", "Sb": "9 Sc at 2.84 to 3.48 Å", "Te1": "7 Sc (2 at 2.92, 1 at 3.01 and 4 at 3.02 Å)", "Te2": "8 Sc (2 at 2.85, 4 at 2.99 and 2 at 3.07 Å)"}, "lowest_mixture_of_other_formulas": [{"formula": "Sc2Sb", "space_group": "P4/nmm", "share_of_atoms": 0.409, "formation_energy_eV_per_atom": -0.899, "structure_is_from": "the Materials Project"}, {"formula": "Sc6SbTe2", "space_group": "Pnma", "share_of_atoms": 0.409, "formation_energy_eV_per_atom": -0.921, "structure_is_by_analogy": true}, {"formula": "ScTe", "space_group": "P6_3/mmc", "share_of_atoms": 0.182, "formation_energy_eV_per_atom": -1.342, "structure_is_from": "the Materials Project"}], "energy_above_that_mixture_meV_per_atom": 69}, "notes_on_the_results": {"notes": ["Through its 1 to 3 Te, each Sc shares a face with 0 to 1 Sc, edges with 0 to 2 Sc, and corners with 7 to 16 Sc (Sc–Te–Sc 70 to 161°). That count leaves out Sb."]}, "run_times": {"relaxation_and_ground_state": ["The learned potential PET-MAD, first guess at the structure, which DFT may not use (11 atoms): 12 s on 4 vCPUs (Intel Xeon).", "r²SCAN single point, 2 runs (11 atoms): 22 s (225 k-points, light settings) and 37 s (40 k-points, spin-polarised) on 4 vCPUs (AMD EPYC).", "r²SCAN single point, 28 runs (spin-polarised): from 20 s (11 atoms, 225 k-points, light settings) to 5.6 min (22 atoms, 144 k-points, light settings) on 16 vCPUs (AMD EPYC), summing to 46 min.", "r²SCAN relaxation, 3 runs (spin-polarised, 6 steps): from 41 s (11 atoms, 135 k-points) to 2.2 min (22 atoms, 75 k-points) on 16 vCPUs (AMD EPYC), summing to 3.8 min.", "r²SCAN single point (22 atoms, 144 k-points, spin-polarised, light settings): 2.9 min on 16 vCPUs (AMD EPYC).", "r²SCAN single point with band energies (22 atoms, 192 k-points, bands at 149 k-points, spin-polarised): 4.5 min on 16 vCPUs (AMD EPYC).", "r²SCAN single point with density of states (22 atoms, 48 k-points, 384-point k-mesh for the density of states, spin-polarised): 2.1 min on 16 vCPUs (AMD EPYC).", "r²SCAN+SOC single point with density of states (22 atoms, 48 k-points, 384-point k-mesh for the density of states): 33 min on 16 vCPUs (AMD EPYC).", "Together these used 25 vCPU-hours."]}}